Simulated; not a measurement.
{"formula": "NiZnBi", "space_group": "P2_1/m", "property": "relaxed structure and formation energy", "method": {"name": "r²SCAN", "program": "dft", "known_error": "On compounds other than oxides and halides in our tests, it missed measured formation enthalpies by 0.06 eV per atom and volumes by 1.6% on average. Its competing phases and elements may have used any of our builds. Put on one zero, their energies agreed within 0.13 meV per atom in nine of ten, but about one magnetic run in fifty ended in another state."}, "notes": ["A learned potential took the relaxation's first steps, and DFT finished it. No distortion of lower symmetry was looked for, except any that an order of spins or orbitals brings, so the crystal may be unstable against one.", "The values with spin–orbit coupling rest on a further run, with no atom moved. All the others leave it out. In our tests on four compounds of Pb, formation energies lay 0.12 eV per atom below measured enthalpies on average without the coupling, and 0.03 below with it.", "The hull is built from a list of measured and predicted phases of these elements, in the same method. Most of those were relaxed by a learned potential and then loosely by DFT, which in a few left the potential's cell as it was.", "In our tests the cohesive energies of 22 transition metals missed by 0.4 eV per atom on average, and a compound carries its elements' errors in proportion.", "Without spin–orbit coupling, which lowers free atoms of Tl, Pb, Bi and Po, the cohesive energy is too high.", "The states at the Fermi level are averaged over about 0.1 eV.", "The formation energy is relative to ferromagnetic fcc Ni, hcp Zn and rhombohedral Bi."], "values": {"formation_energy_eV_per_atom": -0.035, "energy_above_hull_meV_per_atom": 134, "cohesive_energy_eV_per_atom": 2.84, "band_gap_eV": 0.0, "states_at_fermi_level_per_eV_per_atom": 0.32, "unenhanced_sommerfeld_coefficient_mJ_per_K2_per_mol_of_atoms": 0.76, "density_g_per_cm3": 10.2, "volume_Å3_per_atom": 18.07, "magnetic_order": "none", "formation_energy_with_spin_orbit_eV_per_atom": 0.004, "band_gap_with_spin_orbit_eV": 0.0, "states_at_fermi_level_with_spin_orbit_per_eV_per_atom": 0.34, "dimensions_of_bonding": 3, "is_polar": false, "nearest_neighbours_Å": {"Ni–Zn": 2.49, "Ni–Bi": 2.69}, "neighbours": {"Ni": "4 Zn (2 at 2.49, 1 at 2.53 and 1 at 2.61 Å), 4 Bi (1 at 2.69, 2 at 2.77 and 1 at 2.82 Å) and 2 Ni at 2.74 Å", "Zn": "4 Ni (2 at 2.49, 1 at 2.53 and 1 at 2.61 Å), 2 Zn at 2.51 Å and 4 Bi (1 at 3.11, 2 at 3.22 and 1 at 3.26 Å)", "Bi": "4 Ni (1 at 2.69, 2 at 2.77 and 1 at 2.82 Å), 4 Zn (1 at 3.11, 2 at 3.22 and 1 at 3.26 Å) and 2 Bi at 3.34 Å"}, "lowest_mixture_of_other_formulas": [{"formula": "NiZn", "space_group": "P4/mmm", "share_of_atoms": 0.667, "formation_energy_eV_per_atom": -0.254, "structure_is_from": "the Materials Project"}, {"formula": "Bi", "share_of_atoms": 0.333}], "energy_above_that_mixture_meV_per_atom": 134}, "structure": {"cell": {"a": 5.028, "b": 4.174, "c": 5.397, "beta": 106.76}, "sites": [["Ni", "2e", 0.0926, 0.25, 0.3831], ["Zn", "2e", 0.6337, 0.25, 0.4869], ["Bi", "2e", 0.2085, 0.25, 0.9026]], "relaxed_in": "r²SCAN", "before_relaxation": {"source": "a calculated one from the Alexandria database", "space_group": "P2_1/m", "cell": {"a": 5.103, "b": 4.203, "c": 5.446, "beta": 106.42}, "sites": [["Ni", "2e", 0.0908, 0.25, 0.3834], ["Zn", "2e", 0.6349, 0.25, 0.4902], ["Bi", "2e", 0.211, 0.25, 0.9073]]}}, "notes_on_the_results": {"notes": ["Another structure of this formula, one built by analogy with a form of NiZnSb, in space group F-43m, lies 19 meV per atom above the crystal.", "No lower state came from starting with parallel spins."]}, "run_times": {"relaxation_and_ground_state": ["The learned potential PET-OMat, first guess at the structure, which DFT may not use (6 atoms): 15 s on 4 vCPUs (AMD EPYC).", "r²SCAN single point, 5 runs (6 atoms): from 8 s (90 k-points, spin-polarised) to 43 s (810 k-points) on 4 vCPUs (Intel Xeon), summing to 2.1 min.", "r²SCAN relaxation, 2 runs (6 atoms, 5 steps): 15 s (810 k-points) and 18 s (350 k-points) on 16 vCPUs (Intel Xeon).", "r²SCAN single point with band energies (6 atoms, 400 k-points, bands at 567 k-points): 12 s on 16 vCPUs (Intel Xeon).", "r²SCAN single point with density of states (6 atoms, 180 k-points, 1,440-point k-mesh for the density of states): 8 s on 16 vCPUs (Intel Xeon).", "r²SCAN+SOC single point with density of states (6 atoms, 180 k-points, 1,440-point k-mesh for the density of states): 35 s on 16 vCPUs (Intel Xeon).", "Together these used 33 vCPU-minutes."]}}